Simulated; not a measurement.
{"formula": "YH3", "space_group": "P6_3cm", "property": "electronic permittivity and Born charges", "method": {"name": "HSE06 perturbation theory, with the ions held, on the structure from r²SCAN", "program": "dft", "known_error": "In our tests of HSE06 on 19 crystals without moments, the electronic permittivity was typically 2% from the measured one, and at worst 35% too low."}, "notes": ["The indices and the reflectance, at normal incidence, hold well below the gap and above the vibrations, and the polarisability is by Clausius and Mossotti's relation. A single permittivity is a mean over directions, and the single index and the reflectance follow from the mean electronic permittivity. The principal indices are listed lowest first, and the birefringence is their spread.", "Tensors have x along a and y in the plane of a and b, and a Born tensor is that of the atom at its site's listed position, with a row for each direction of the field. An element's sites are numbered in the structure's order."], "caution": "Some of these results are doubtful; see the notes after them.", "structure": {"cell": {"a": 6.331, "c": 6.607}, "sites": [["Y", "6c", 0.3292, 0, 0], ["H", "2a", 0, 0, 0.0651], ["H", "4b", "1/3", "2/3", 0.4545], ["H", "6c", 0.3001, 0, 0.3403], ["H", "6c", 0.3571, 0, 0.6586]], "relaxed_in": "r²SCAN", "starting_structure": "a calculated one from the Materials Project"}, "values": {"electronic_permittivity": 6.46, "refractive_index": 2.54, "principal_refractive_indices": [2.498, 2.562, 2.562], "birefringence": 0.064, "reflectance_below_the_gap": 0.189, "electronic_polarisability_Å3_per_formula_unit": 5.89, "electronic_permittivity_tensor": [[6.57, 0, 0], [0, 6.57, 0], [0, 0, 6.24]], "born_charges_e": [{"site": "Y", "mean": 3.31, "tensor": [[3.52, 0, -0.03], [0, 3.41, 0], [-0.09, 0, 3.0]]}, {"site": "H1", "mean": -1.03, "tensor": [[-1.29, 0, 0], [0, -1.29, 0], [0, 0, -0.5]]}, {"site": "H2", "mean": -1.04, "tensor": [[-1.3, 0.02, 0], [-0.02, -1.3, 0], [0, 0, -0.5]]}, {"site": "H3", "mean": -1.14, "tensor": [[-0.95, 0, 0.1], [0, -1.21, 0], [0.06, 0, -1.26]]}, {"site": "H4", "mean": -1.14, "tensor": [[-1.17, 0, 0.05], [0, -0.99, 0], [0.05, 0, -1.24]]}]}, "ground_state": {"method": "r²SCAN", "program": "dft", "energy_above_hull_meV_per_atom": 0, "magnetic_order": "none"}, "notes_on_the_results": {"notes": ["Where the gap without exact exchange is narrow or closed, as it is here, HSE06's electronic permittivity can be far off.", "The structure's stability wasn't tested in HSE06. In r²SCAN a vibration at Γ is imaginary, at 263i cm⁻¹.", "The remaining notes are on the crystal's structure and ground state.", "In r²SCAN, a gap as narrow as this crystal's is often half the real one, or less."]}, "run_times": {"this_property": ["HSE06 single point (24 atoms, 4×4×4 k-mesh): 25 s on 16 vCPUs (AMD EPYC).", "HSE06 DFPT permittivity and Born charges with their ground state (24 atoms, 4×4×4 k-mesh, 6×6×6 k-mesh for the field's response in a reduced basis, 8×8×8 k-mesh for the sum of the electric susceptibility, 2×2×2 k-mesh for the exact exchange in that response): 9.9 min on 32 vCPUs (Intel Xeon).", "Together these used 5.4 vCPU-hours."]}}